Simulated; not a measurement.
{"formula": "CaO", "space_group": "Fm-3m", "property": "an insulator's gap by self-consistent GW, the same whatever the starting functional", "method": {"name": "QSGW, starting from the crystal as relaxed in r²SCAN", "program": "VASP 6.6.1; our DFT code", "as_run": ["QSGW, by VASP on top of our DFT code's G₀W₀, on the structure that r²SCAN relaxed in our DFT code, without spin–orbit coupling or phonons. Starting from HSE06, the levels and orbitals are iterated in both G and the screening."], "by_quantity": ["band gap, least direct gap: QSGW"], "in_general": "Quasiparticle self-consistent GW iterates the levels and orbitals until they reproduce themselves, so it doesn't depend on the starting functional. Its screening lacks the attraction between electrons and holes and is too weak, so its gaps were 0.55 eV wider than measured ones on average over 154 crystals (Großmann and colleagues, 2025). Spin–orbit coupling and phonons, which both narrow gaps, are left out. Our DFT code calculates the first step and VASP the further cycles. Our own scripts extrapolate the first step in plane waves and k-points, add the cycles' change, corrected for their coarse mesh, and interpolate onto denser bands."}, "notes": ["QSGW, by VASP on top of our DFT code's G₀W₀, on the structure that r²SCAN relaxed in our DFT code, without spin–orbit coupling or phonons. Starting from HSE06, the levels and orbitals are iterated in both G and the screening."], "structure": {"cell": {"a": 4.795}, "sites": [["Ca", "4a", 0, 0, 0], ["O", "4b", 0.5, 0.5, 0.5]], "relaxed_in": "r²SCAN", "starting_structure": "a measured one from the Crystallography Open Database"}, "values": {"band_gap_by_QSGW_in_eV": 8.07, "least_direct_gap_by_QSGW_in_eV": 8.51}, "notes_on_the_results": {"notes": ["Band gap by QSGW: 8.07 eV, indirect, from Γ to X. The least direct gap is 8.51 eV, at X.", "Between the two edge states HSE06 gives a gap of 5.31 eV, one step of GW from it gives 6.88 and QSGW gives 8.07."], "on_the_method": {"caveats": ["The numerical error is about ±0.11 eV, its largest part from the cycles' basis."], "uncertainty_of_the_calculation": {"band gap": "0.11 eV"}}}, "run_times": {"this_calculation": ["Our DFT code, G₀W₀@HSE06 quasiparticle energies with their ground state, 2 runs (2 atoms, 71 bands, 100 eV screening cutoff): 20 s (4×4×4 k-mesh) and 65 s (6×6×6 k-mesh) on 4 vCPUs (Intel Xeon).", "Our DFT code, G₀W₀@r²SCAN quasiparticle energies with their ground state, 4 runs (2 atoms, 16 k-points): from 1 s (71 bands, 100 eV screening cutoff) to 34 s (928 bands, 600 eV screening cutoff) on 4 vCPUs (Intel Xeon), summing to 70 s.", "Our DFT code, r²SCAN single point with band energies (2 atoms, 7×7×7 k-mesh, bands at 13 k-points): 2 s on 4 vCPUs (Intel Xeon)."]}}